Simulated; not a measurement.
{"formula": "TiNbMoIr", "space_group": "F-43m", "property": "Bader charges", "method": {"name": "r²SCAN, with Bader's analysis of the density", "program": "our DFT code", "known_error": "In our tests on over 100 crystals, our DFT code's and VASP's mean charges of an element differed by 0.01 e in the median, and by about 0.3 e at most, in perchlorates, where our DFT code's match a calculation with all the electrons."}, "notes": ["A Bader charge is not an oxidation state: in a salt it's usually smaller, and in an alloy it also counts how the atoms share the space.", "Our own script averages the atoms' charges, and gives any maximum of the density on a bond between two like atoms of a non-metal or metalloid to those atoms.", "Electrons between the atoms, as in an electride, count as an atom's unless the density has a maximum there.", "The values leave out spin–orbit coupling."], "structure": {"cell": {"a": 6.31}, "sites": [["Ti", "4a", 0, 0, 0], ["Nb", "4b", 0.5, 0.5, 0.5], ["Mo", "4c", 0.25, 0.25, 0.25], ["Ir", "4d", 0.75, 0.75, 0.75]], "relaxed_in": "r²SCAN", "starting_structure": "a calculated one from the Open Quantum Materials Database"}, "values": {"mean_charges_e": {"Ti": 1.41, "Nb": 1.09, "Mo": -0.42, "Ir": -2.08}, "mean_basin_volumes_Å3": {"Ti": 9.4, "Nb": 13.2, "Mo": 17.5, "Ir": 22.7}}, "ground_state": {"method": "r²SCAN", "program": "our DFT code", "energy_above_hull_meV_per_atom": 0, "magnetic_order": "none"}, "run_times": {"this_property": ["Our DFT code, r²SCAN single point with Bader charges (4 atoms, 15×15×15 k-mesh): 12 s on 4 vCPUs (AMD EPYC)."]}}